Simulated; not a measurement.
{"formula": "Ca2LaIr", "space_group": "Cmcm", "property": "optical response and colour of a metal", "method": {"name": "r²SCAN+rVV10", "program": "dft", "known_error": "In our tests on 21 metals, its reflectance near 633 nm missed the measured one by 4 percentage points in the median, but by 19 to 28 in copper, TiN and AuAl₂, and in an earlier test by 38 in VN."}, "notes": ["The spectrum is that of independent particles, without local fields or spin–orbit coupling. The free electrons' damping isn't calculated, but taken as 0.1 eV. The transitions between bands are smeared by 0.1 eV, and their lifetimes, which would smooth peaks and dips, are left out.", "A reflectance is a flat surface's at normal incidence, and the colour is that of its mirror reflection in daylight. They and ε are means over polarisations. The film is free-standing and has that mean ε, and the sunlight is AM1.5G. The sphere is far smaller than the wavelength, and a value for a range is a mean over photon energy. The dip is the lowest clear local minimum from 390 to 750 nm, and its place is only rough.", "Local fields would change ε most for light polarised perpendicular to its layers. r²SCAN+rVV10 misplaces the f levels of La, so the transitions from or to them are unreliable.", "The lowest plasmon is taken as the first energy at which ε₁ rises through zero with an ε₂ under 2, or under 5 if that zero is sharp. The strongest peak of energy loss can lie far higher. Over 8 eV ε₁ often grazes zero, so the plasmon can be many eV wide, and another zero could have counted. Its energy hasn't been tested against measurement."], "structure": {"cell": {"a": 3.999, "b": 13.057, "c": 9.512}, "sites": [["Ca", "8f", 0, 0.1533, 0.0712], ["La", "4c", 0, 0.4142, 0.25], ["Ir", "4c", 0, 0.7724, 0.25]], "relaxed_in": "r²SCAN+rVV10", "starting_structure": "a calculated one from the Open Quantum Materials Database"}, "values": {"unscreened_plasma_energy_of_free_electrons_eV": 1.9, "least_unscreened_plasma_energy_over_polarisations_eV": 1.78, "polarisation_of_plasmon_and_onset": "along a", "lowest_plasmon_eV": 11.01, "interband_onset_eV": null, "reflectance_percent": {"450 nm": 44, "550 nm": 48, "633 nm": 51, "650 nm": 52}, "permittivity_at_633_nm": {"ε1": -1.7, "ε2": 13}, "dip_in_reflectance": {"wavelength_nm": 480, "reflectance_percent": 42}, "interband_ε2": {"0.5 eV": 56, "0.75 eV": 37, "1 eV": 35, "1.25 eV": 24, "1.5 eV": 18, "2 eV": 13, "3 eV": 11, "5 eV": 4.9}, "plasmonic_quality_−ε1/ε2_at_633_nm": 0.13, "colour_CIELAB": {"L*": 75, "a*": 2, "b*": 5, "C*": 6}, "sunlight_absorbed_by_an_opaque_piece_percent": 46, "daylight_through_a_10_nm_film_percent": 37, "width_of_hyperbolic_range_eV": 0.0, "absorption_of_a_small_sphere_in_water_um2_per_um3": {"400 to 700 nm": 23, "700 to 1350 nm": 7.2}, "mean_interband_ε2_from_800_to_2500_nm": 32}, "ground_state": {"method": "r²SCAN+rVV10", "program": "dft", "energy_above_hull_meV_per_atom": 7, "magnetic_order": "none"}, "notes_on_the_results": {"notes": ["The free electrons' plasma energy is 1.90 eV (2.0 along a, 1.9 along b and 1.8 along c). The plasmon is given for light polarised along a, where the crystal conducts best. That polarisation's ε₁ first rises through zero at 0.26 eV, but with an ε₂ of 81 that is too damped to count as a plasmon. The lowest zero that is sharp, or has little loss, is the plasmon at 11.01 eV.", "For light polarised along a, the ε₂ of the transitions between bands is already over 1 at 0.3 eV, the lowest energy that is looked at, so no onset is given. A clear window, in which it stays under 1 just above the plasmon, is looked for only where the plasmon lies under 5 eV.", "At 633 nm, by axis, ε is 3.9 + 14i along a, −1.2 + 13i along b and −8.0 + 12i along c. Depending on the polarisation, it reflects 44% along a, 48% along b and 62% along c, a contrast of 18 points.", "The absorption of a small sphere of it in water has no strong, clear peak between 0.5 and 5 eV, but rises to 96 μm² per μm³ by 5 eV. The sphere's plasmon needs ε₁ near −3.5 and a small ε₂.", "From 1.70 eV to 2.81 eV, ε₁ is negative for one polarisation and positive for another, and that is the widest of several such stretches. But to count as hyperbolic it has to be larger in size than ε₂ in both, and no such range is 0.05 eV wide. Within that stretch it comes nearest at 2.45 eV, where ε is −2.0 + 15i along a, 2.9 + 9.1i along b and −2.0 + 6.2i along c."]}, "run_times": {"this_property": ["r²SCAN+rVV10 single point with independent-particle optics (8 atoms, 288 k-points, 144-point k-mesh for the optics, 170 bands, k·p interpolation between the k-points): 2.5 min on 4 vCPUs (AMD EPYC)."]}}